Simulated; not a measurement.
{"formula": "SrZnCo2F8", "space_group": "P2/m", "property": "lattice thermal conductivity", "of": {"temperature_K": 300}, "method": {"name": "harmonic phonons by finite displacements in r²SCAN+U", "program": "Our DFT code for the forces and phonopy 4.13 for the interpolation, with our own scripts for the force constants and sums", "known_error": "In our tests of r²SCAN, 11 of 136 crystals with a measured structure had an imaginary mode, and in 7 crystals whose lowest mode was at 20i to 73i cm⁻¹, VASP's lay within 9 cm⁻¹ of it."}, "notes": ["Wavevectors q are in the reciprocal axes of the conventional cell.", "The remaining notes are on the crystal's structure and ground state.", "In our tests on five chlorides and bromides, the gap in r²SCAN with a U was up to 1.5 eV too narrow. We have tested no fluoride, whose gap may be several eV too narrow.", "r²SCAN+U can choose the wrong magnetic order, or give one to a crystal that really has none."], "caution": "Some of these results are doubtful; see the notes after them.", "values": {"conductivity_W_per_m_K": null}, "structure": {"cell": {"a": 4.836, "b": 6.668, "c": 4.927, "beta": 91.71}, "sites": [["Sr", "1a", 0, 0, 0], ["Zn", "1b", 0, 0.5, 0], ["Co", "2l", 0.5, 0.2643, 0.5], ["F", "2m", 0.3679, 0, 0.7004], ["F", "2n", 0.3194, 0.5, 0.7124], ["F", "4o", 0.1858, 0.2845, 0.2267]], "relaxed_in": "r²SCAN+U (U = 2.3 eV on Co)", "starting_structure": "a calculated one from the Alexandria database"}, "ground_state": {"method": "r²SCAN+U", "program": "our DFT code", "energy_above_hull_meV_per_atom": 75, "magnetic_order": "antiferromagnetic"}, "notes_on_the_results": {"notes": ["No conductivity was calculated, since the Boltzmann equation needs every phonon to be real.", "There are imaginary modes at 4 of the 8 wavevectors that were calculated. The lowest calculated mode is 32i cm⁻¹ at q = (0, 1/2, 0). It has 69% of its kinetic energy on Sr and 28% on F. Sr moves furthest. So the crystal would distort at 0 K, unless zero-point motion prevents it. Heat can make such a structure stable, which harmonic phonons can't show."]}, "run_times": {"this_property": ["Our DFT code, r²SCAN+U single point (24 atoms, 32 k-points, spin-polarised): 31 s on 4 vCPUs (AMD EPYC).", "Our DFT code, r²SCAN+U single point, 101 runs (spin-polarised): from 15 s (24 atoms, 32 k-points) to 59 s (48 atoms, 16 k-points) on 16 vCPUs (AMD EPYC), summing to 53 min.", "Our DFT code, PBEsol+U single point, 4 runs (24 atoms, spin-polarised): from 13 s (16 k-points, light settings) to 20 s (36 k-points) on 4 vCPUs (AMD EPYC), summing to 64 s.", "Our DFT code, PBEsol+U single point (24 atoms, 120 k-points, spin-polarised): 20 s on 16 vCPUs (AMD EPYC).", "Our DFT code, PBEsol+U search for the lowest filling of the orbitals, 2 runs (24 atoms, 12 k-points, spin-polarised, light settings): 14 s to 3.3 min each on 4 vCPUs (AMD EPYC).", "Our DFT code, PBEsol+U relaxation (24 atoms, 36 k-points, spin-polarised, 6 steps): 16 s on 16 vCPUs (AMD EPYC).", "Our DFT code, PBEsol+U single point with band energies, 2 runs (24 atoms, 120 k-points, spin-polarised): 19 s (bands at 19 k-points) and 23 s (bands at 88 k-points) on 16 vCPUs (AMD EPYC).", "Our DFT code, PBEsol+U DFPT permittivity and Born charges with their ground state (24 atoms, 36 k-points, spin-polarised): 4.3 min on 16 vCPUs (AMD EPYC).", "phonopy, phonon spectrum and thermal properties from given force constants (12 atoms): 3 s on 4 vCPUs (AMD EPYC).", "phonopy, phonon density of states from given force constants (12 atoms): 2 s on 4 vCPUs (AMD EPYC).", "Together these used 16 vCPU-hours."]}}